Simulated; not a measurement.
{"formula": "Zr6RhSe2", "space_group": "P-62m", "property": "relaxed structure and formation energy", "method": {"name": "r²SCAN", "program": "dft", "known_error": "On compounds other than oxides and halides in our tests, it missed measured formation enthalpies by 0.06 eV per atom and volumes by 1.6% on average. Its competing phases and elements may have used any of our builds. Put on one zero, their energies agreed within 0.13 meV per atom in nine of ten, but about one magnetic run in fifty ended in another state."}, "notes": ["A learned potential took the relaxation's first steps, and DFT finished it. No distortion of lower symmetry was looked for, except any that an order of spins or orbitals brings, so the crystal may be unstable against one.", "The hull is built from a list of measured and predicted phases of these elements, in the same method. Most of those were relaxed by a learned potential and then loosely by DFT, which in a few left the potential's cell as it was.", "In our tests the cohesive energies of 22 transition metals missed by 0.4 eV per atom on average, and a compound carries its elements' errors in proportion.", "The states at the Fermi level are averaged over about 0.1 eV.", "A label such as Zr1 counts that element's sites, in the structure's order.", "The formation energy is relative to ω-Zr (lower in r²SCAN than its usual form), fcc Rh and trigonal Se."], "structure": {"cell": {"a": 7.562, "c": 3.625}, "sites": [["Zr", "3f", 0.4161, 0, 0], ["Zr", "3g", 0.746, 0, 0.5], ["Rh", "1a", 0, 0, 0], ["Se", "2d", "1/3", "2/3", 0.5]], "relaxed_in": "r²SCAN", "before_relaxation": {"source": "a calculated one from the Alexandria database", "space_group": "P-62m", "cell": {"a": 7.606, "c": 3.625}, "sites": [["Zr", "3f", 0.4148, 0, 0], ["Zr", "3g", 0.7444, 0, 0.5], ["Rh", "1a", 0, 0, 0], ["Se", "2d", "1/3", "2/3", 0.5]]}}, "values": {"formation_energy_eV_per_atom": -0.868, "energy_above_hull_meV_per_atom": 43, "cohesive_energy_eV_per_atom": 5.83, "band_gap_eV": 0.0, "states_at_fermi_level_per_eV_per_atom": 0.55, "unenhanced_sommerfeld_coefficient_mJ_per_K2_per_mol_of_atoms": 1.29, "density_g_per_cm3": 7.47, "volume_Å3_per_atom": 19.95, "magnetic_order": "none", "dimensions_of_bonding": 3, "is_polar": false, "nearest_neighbours_Å": {"Zr–Rh": 2.64, "Zr–Se": 2.87}, "neighbours": {"Zr1": "4 Se at 2.91 Å, 8 Zr (2 at 3.08, 4 at 3.29 and 2 at 3.63 Å) and 1 Rh at 3.15 Å", "Zr2": "2 Rh at 2.64 Å, 2 Se at 2.87 Å and 10 Zr at 3.08 to 3.63 Å", "Rh": "9 Zr (6 at 2.64 and 3 at 3.15 Å)", "Se": "9 Zr (3 at 2.87 and 6 at 2.91 Å)"}, "shortest_distances_of_other_pairs_Å": {"Rh–Rh": 3.63}, "lowest_mixture_of_other_formulas": [{"formula": "Zr2Se", "space_group": "Pnnm", "share_of_atoms": 0.667, "formation_energy_eV_per_atom": -1.058, "structure_is_from": "the Materials Project"}, {"formula": "Zr7Rh3", "space_group": "P6_3mc", "share_of_atoms": 0.278, "formation_energy_eV_per_atom": -0.532, "structure_is_from": "Alexandria"}, {"formula": "ZrRh", "space_group": "Pnma", "share_of_atoms": 0.056, "formation_energy_eV_per_atom": -0.871, "structure_is_from": "the Materials Project"}], "energy_above_that_mixture_meV_per_atom": 33}, "notes_on_the_results": {"notes": ["Through its 4 Se, Zr1 shares edges with 8 Zr, and corners with 16 Zr (Zr–Se–Zr 69 to 141°). Through its 2 Se, Zr2 shares edges with 2 Zr, and corners with 12 Zr (Zr–Se–Zr 69 to 141°). That count leaves out Rh.", "The crystal lies 43 meV per atom above another structure of this formula, one built by analogy with a form of Zr₆FeSe₂, in space group Pnnm. That structure has a formation energy of −0.911 eV per atom and 20.5 Å³ per atom, and is listed with 36 atoms in its primitive cell. On its own mesh of k-points, that structure's gap is zero in r²SCAN.", "No lower state came from starting with parallel or opposed spins."]}, "run_times": {"relaxation_and_ground_state": ["The learned potential PET-MAD, first guess at the structure, which DFT may not use (9 atoms): 12 s on 4 vCPUs (AMD EPYC).", "r²SCAN single point, 10 runs (9 atoms): from 11 s (250 k-points, light settings) to 52 s (250 k-points, spin-polarised, light settings) on 4 vCPUs, summing to 4.2 min.", "r²SCAN single point, 2 runs (18 atoms, spin-polarised, light settings): 18 s (5×5×5 k-mesh) and 31 s (180 k-points) on 16 vCPUs (AMD EPYC).", "r²SCAN relaxation (9 atoms, 275 k-points, 5 steps): 20 s on 4 vCPUs (AMD EPYC).", "r²SCAN single point with band energies (9 atoms, 297 k-points, bands at 132 k-points): 11 s on 16 vCPUs (AMD EPYC).", "Together these used 35 vCPU-minutes."]}}